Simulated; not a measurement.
{"formula": "CaAu2SnS4", "space_group": "I222", "property": "relaxed structure and formation energy", "method": {"name": "r²SCAN+rVV10", "program": "our DFT code", "known_error": "On layered crystals in our tests, it missed measured formation enthalpies by 0.08 eV per atom and volumes by 1.9% on average. Its competing phases and elements may have used any of our builds. Put on one zero, their energies agreed within 0.13 meV per atom in nine of ten, but about one magnetic run in fifty ended in another state."}, "notes": ["A learned potential took the relaxation's first steps, and DFT finished it. No distortion of lower symmetry was looked for, except any that an order of spins or orbitals brings, so the crystal may be unstable against one.", "The values with spin–orbit coupling rest on a further run, with no atom moved. All the others leave it out. In our tests on six compounds, our DFT code and VASP differed by 0.01 eV per atom on average in the coupling's effect on the formation energy.", "The hull is built from a list of measured and predicted phases of these elements, in the same method. Most of those were relaxed by a learned potential and then loosely by DFT, which in a few left the potential's cell as it was.", "In our tests the cohesive energies of 22 transition metals missed by 0.4 eV per atom on average, and a compound carries its elements' errors in proportion.", "The formation energy is relative to fcc Ca, fcc Au, grey Sn and orthorhombic S₈.", "Our list of phases has no other structure of this formula, so none was compared.", "The gap in r²SCAN+rVV10 is typically 20 to 30% too narrow, by our tests."], "caution": "Some of these results are doubtful; see the notes after them.", "structure": {"cell": {"a": 6.436, "b": 7.096, "c": 8.528}, "sites": [["Ca", "2a", 0, 0, 0], ["Au", "4h", 0.5, 0.2819, 0], ["Sn", "2d", 0, 0.5, 0], ["S", "8k", 0.2091, 0.2891, 0.8404]], "relaxed_in": "r²SCAN+rVV10", "before_relaxation": {"source": "a calculated one from the Alexandria database", "space_group": "I222", "cell": {"a": 6.457, "b": 7.213, "c": 9.173}, "sites": [["Ca", "2a", 0, 0, 0], ["Au", "4h", 0.5, 0.2791, 0], ["Sn", "2d", 0, 0.5, 0], ["S", "8k", 0.207, 0.286, 0.8512]]}}, "values": {"formation_energy_eV_per_atom": -0.749, "energy_above_hull_meV_per_atom": 90, "cohesive_energy_eV_per_atom": 3.95, "band_gap_eV": 1.38, "gap_is_direct": false, "least_direct_gap_eV": 1.86, "density_g_per_cm3": 5.81, "volume_Å3_per_atom": 24.34, "magnetic_order": "none", "formation_energy_with_spin_orbit_eV_per_atom": -0.737, "band_gap_with_spin_orbit_eV": 1.3, "least_direct_gap_with_spin_orbit_eV": 1.79, "dimensions_of_bonding": 2, "is_polar": false, "nearest_neighbours_Å": {"Au–S": 2.32, "Sn–S": 2.43, "Ca–S": 2.81}, "neighbours": {"Ca": "4 S at 2.81 Å [CaS₄, with angles of 86, 122 and 123°]", "Au": "4 S (2 at 2.32 and 2 at 3.24 Å, the nearest two 177° apart) and 1 Au at 3.10 Å [AuS₄, with angles of 79, 101, 162 and 177°; 2 more S at 3.82 Å]", "Sn": "4 S at 2.43 Å [SnS₄ tetrahedron, angles 104 to 113°]", "S": "2 Au at 2.32 and 3.24 Å, 1 Sn at 2.43 Å and 1 Ca at 2.81 Å"}, "shortest_distances_of_other_pairs_Å": {"Ca–Sn": 3.55, "Au–Sn": 3.57, "Ca–Au": 3.79}, "lowest_mixture_of_other_formulas": [{"formula": "SnS2", "space_group": "P-3m1", "share_of_atoms": 0.375, "formation_energy_eV_per_atom": -0.521, "structure_is_from": "the Materials Project"}, {"formula": "AuS", "space_group": "C2/m", "share_of_atoms": 0.25, "formation_energy_eV_per_atom": -0.089, "structure_is_from": "our own calculations"}, {"formula": "CaS", "space_group": "Fm-3m", "share_of_atoms": 0.25, "formation_energy_eV_per_atom": -2.485, "structure_is_from": "the Materials Project"}, {"formula": "Au", "share_of_atoms": 0.125}], "energy_above_that_mixture_meV_per_atom": 90}, "notes_on_the_results": {"notes": ["In a separate calculation of its elastic constants at 0 K, a strain lowered the structure's energy, so it came out mechanically unstable. These values are for it undistorted.", "Through its 4 S, Ca shares edges with 2 Sn, and corners with 8 Au. Through its 4 S, Au shares corners with 4 Ca, 4 Au (Au–S–Au 149°) and 4 Sn. Through its 4 S, Sn shares edges with 2 Ca, and corners with 8 Au.", "The strongest bonds, judged by their lengths, form layers, and the shortest contact between those is Au–S at 3.24 Å.", "No moments survive from a start with parallel spins.", "The band gap is indirect, from the zone-boundary point k = (0, 0, 1) to Γ. The least direct gap lies at the zone-boundary point k = (0, 0, 1). Here k is in the reciprocal axes of the conventional cell."]}, "run_times": {"relaxation_and_ground_state": ["The learned potential PET-MAD, first guess at the structure, which DFT may not use (8 atoms): 12 s on 4 vCPUs (Intel Xeon).", "Our DFT code, r²SCAN+rVV10 single point, 2 runs (8 atoms): 8 s (3×3×3 k-mesh) and 15 s (48 k-points, spin-polarised) on 4 vCPUs (AMD EPYC).", "Our DFT code, r²SCAN+rVV10 relaxation (8 atoms, 48 k-points, 9 steps): 33 s on 4 vCPUs (AMD EPYC).", "Our DFT code, r²SCAN+rVV10 relaxation (8 atoms, 192 k-points, 4 steps): 13 s on 16 vCPUs (AMD EPYC).", "Our DFT code, r²SCAN+rVV10 single point with band energies, 2 runs (8 atoms, 48 k-points): 12 s (bands at 8 k-points) and 20 s (bands at 70 k-points) on 4 vCPUs (AMD EPYC).", "Our DFT code, r²SCAN+rVV10+SOC single point with band energies (8 atoms, 3×3×3 k-mesh, bands at 9 k-points): 24 s on 4 vCPUs (AMD EPYC).", "Together these used 12 vCPU-minutes."]}}